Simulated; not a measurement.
{"formula": "Ag3OsBr9", "space_group": "Cc", "property": "magnetic ground state among collinear orders", "method": {"name": "r²SCAN+rVV10", "program": "dft", "known_error": "On oxides and halides that come out as metals without a U in our tests, it told rightly whether a magnet has a net moment or is an antiferromagnet in 25 of 44, and gave moments to 32 of 38 that have no magnetic order. Its competing phases and elements may have used any of our builds. Put on one zero, their energies agreed within 0.13 meV per atom in nine of ten, but about one magnetic run in fifty ended in another state."}, "notes": ["The moments are spins alone, and a site's is that within a sphere whose radius is about 0.4 of its atom's shortest bond. That holds only a third to three quarters of a 4d or 5d ion's spin.", "A label such as Ag1 counts that element's sites, in the structure's order.", "The values with spin–orbit coupling rest on a further run, with no atom moved and the spins started along c. All the others leave it out.", "Without a U, r²SCAN+rVV10 can turn an insulating oxide or halide with moments into a metal.", "The magnetic orders were compared without spin–orbit coupling, which is strong on Os, and can change which is lowest.", "r²SCAN+rVV10 can give a metal moments that are too large, or that the real one lacks, and can choose the wrong order."], "caution": "Some of these results are doubtful; see the notes after them.", "structure": {"cell": {"a": 13.417, "b": 9.928, "c": 11.348, "beta": 101.93}, "sites": [["Ag", "4a", 0, -0.0158, 0], ["Ag", "4a", 0.0657, 0.3485, 0.1727], ["Ag", "4a", 0.1959, 0.3521, 0.8539], ["Os", "4a", 0.262, 0.2608, 0.5103], ["Br", "4a", 0.0152, 0.4213, 0.7515], ["Br", "4a", 0.1193, 0.1554, 0.3667], ["Br", "4a", 0.1547, 0.4579, 0.5206], ["Br", "4a", 0.1309, 0.1741, 1.0314], ["Br", "4a", 0.1989, 0.1557, 0.6825], ["Br", "4a", 0.3185, 0.364, 0.336], ["Br", "4a", 0.3676, 0.0673, 0.4969], ["Br", "4a", 0.3743, 0.2898, -0.0267], ["Br", "4a", 0.3989, 0.3731, 0.6532]], "relaxed_in": "r²SCAN+rVV10", "starting_structure": "a calculated one from the Alexandria database"}, "values": {"magnetic_order": "antiferromagnetic", "kind_of_order_is_decided_in_this_method": true, "net_moment_μB_per_formula_unit": 0.0, "site_moments_μB": {"Ag1": [0.03, -0.03], "Ag2": [0.04, -0.04, 0.01, -0.01], "Ag3": [0.13, -0.13, 0.09, -0.09], "Os": [1.18, -1.18], "Br1": [0.04, -0.04], "Br2": [0.04, -0.04], "Br3": [0.04, -0.04], "Br4": [0.03, -0.03], "Br6": [0.04, -0.04], "Br7": [0.13, -0.13], "Br9": [0.06, -0.06]}, "with_spin_orbit": {"sizes_of_spin_moments_μB": {"Os": 1.06}}, "without_it_on_the_same_k_points": {"sizes_of_spin_moments_μB": {"Os": 1.19}}, "list_of_orders": [{"order": "the ground state's order (spins opposed in none of the Os–Os pairs at 7.40 Å, all at 7.68 Å and half at 7.84 Å)", "energy_meV_per_magnetic_atom": -8.1}, {"order": "spins opposed in none of the Os–Os pairs at 7.40 Å, none at 7.68 Å and all at 7.84 Å", "energy_meV_per_magnetic_atom": -0.6}, {"order": "parallel spins", "energy_meV_per_magnetic_atom": 0}, {"order": "spins opposed in half of the Os–Os pairs at 7.40 Å, half at 7.68 Å and half at 7.84 Å", "energy_meV_per_magnetic_atom": 11.8}, {"order": "spins opposed in all of the Os–Os pairs at 7.40 Å, all at 7.68 Å and none at 7.84 Å", "energy_meV_per_magnetic_atom": 13.6}]}, "ground_state": {"method": "r²SCAN+rVV10", "program": "dft", "energy_above_hull_meV_per_atom": 44}, "notes_on_the_results": {"notes": ["By their coarse meshes of k-points, the list's energies can be several meV off.", "The crystal's relaxation moved far from the starting structure.", "Spins are parallel out to 7.40 Å, and opposed in all of the Os–Os pairs at 7.68 Å and in half at 7.84 Å. The spins form (110) layers 3.8 to 4.1 Å apart, two up and two down. With its spins parallel, the net moment is 2.02 μB per formula unit, which counts the spin outside the spheres too.", "This is the lowest state found from 25 collinear starts. The list's distances and energies, per Os, are from rougher runs with fewer k-points, on the structure relaxed from parallel spins. With the full k-points, and relaxed only where that promised a gain, this state lies 6.7 meV per Os below parallel spins. Relaxing this order promised next to no gain, so its structure is the one to which the parallel start relaxed. The list leaves out further states, from +18.0 up."]}}